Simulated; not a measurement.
{"material": "Pm-3m CoAl(110) on Cmcm ZrSi₂(021)", "family": "joints between two conductors", "design": {"substrate": "ZrSi2", "film": "CoAl", "fit": 1}, "method": "One abrupt interface between two stoichiometric slabs in vacuum, at 0 K, with the film strained to the substrate. Indices are on the axes of each space group's standard setting. Each crystal was relaxed beforehand in r²SCAN+rVV10 in VASP. The learned potential PET-MAD ranked its faces and endings, and with D3 chose the arrangement, and but for magnetic metals and some other magnets set the film's thinning and inner displacements and each slab's far face, which DFT holds as they are. r²SCAN+rVV10 in our DFT code (PAW, 480 eV, dipole correction) relaxed up to 6 Å on each side of the interface, and the same atoms of each slab alone, for up to three pairs of endings. The values are those of the pair with the highest work of separation less the cost of its two cuts, which is the potential's less what the bare slabs gain in DFT.", "check_against_measurements": {"summary": "The works were compared with published values for 30 pairs. The 6 pairs of solid elements, whose values rest on estimated surface energies, were 0.27 J/m² off (root mean square), but the 24 of a metal on a carbide, nitride or boride, mostly measured as liquid drops and then raised by 28% (the median by which the solid metals' calculated surface energies exceed their liquids' measured surface tensions), were 1.3 J/m² too high on average, and their differences hardly beat predicting none (1.15 against 1.26 J/m²). The work functions of 41 faces, nearly all of elements, were 0.31 eV off, and 0.11 eV too low on average. Works between other compounds, and the distance, are unchecked. About a fifth of the library was added after this comparison: most of its magnets, ordered alloys and semimetals, every crystal of over 24 atoms, and those with Pr, Nd or a noble gas.", "properties": {"work of separation": {"bar": "missed, with an error in a change of 1.18 J/m², against a bar of 0.45 and 1.44 for predicting no change", "least_change_taken_as_resolved": "1.45 J/m²"}, "contact potential": {"bar": "missed, with an error in a change of 0.41 eV, against a bar of 0.30 and 0.82 for predicting no change", "least_change_taken_as_resolved": "0.45 eV"}}}, "warnings": ["Nothing tests how far the two crystals would react in time, or whether this interface could be grown. Other faces, endings or oxygen contents can give very different values."], "substrate": {"formula": "ZrSi2", "space_group": "Cmcm", "lattice_lengths_A": [3.682, 14.811, 3.664], "face": "(021)", "cells_in_the_ending": 1, "outer_planes_before_relaxing": "Si, Si at 0.3 Å, Zr₂ at 1.2 Å, Si at 2.0 Å", "on_the_relaxed_bare_face": "each element's outermost atom lies at a depth of 0.0 Å for Si and 1.1 Å for Zr", "bare_work_function_eV": 4.88}, "film": {"formula": "CoAl", "space_group": "Pm-3m", "lattice_lengths_A": [2.817, 2.817, 2.817], "face": "(110)", "cells_in_the_ending": 1, "outer_planes_before_relaxing": "CoAl, CoAl at 2.0 Å", "on_the_relaxed_bare_face": "each element's outermost atom lies at a depth of 0.0 Å for Al and 0.2 Å for Co", "note": "The lattice lengths are the unstrained crystal's, and the bare levels the strained film's.", "bare_work_function_eV": 5.01}, "fit": "8 cells of CoAl(110) on 3 of ZrSi₂(021), with [1-1-1] along [31-2], in 91.3 Å² and 168 atoms; the film is strained by +3.7% and −1.9% in the plane and +0.2% along its normal", "values": {"work_of_separation_J_per_m2": 3.33, "shortest_distance_across_A": 2.1, "contact_potential_eV": 0.13}, "standard_errors": {}, "definitions": {"work_of_separation_J_per_m2": "The energy to part the interface into two relaxed slabs, with the film still strained.", "shortest_distance_across_A": "The shortest distance between an atom of the substrate and one of the film.", "contact_potential_eV": "The film's work function less the substrate's, on the bare faces that join."}, "search": ["the learned potential PET-MAD, with D3's dispersion, relaxed 32 placings, and has a work of separation of 3.62 J/m² for this one", "ZrSi₂ ends, before relaxing and in one cell of its face, in Si, Si at 0.3 Å, Zr₂ at 1.2 Å, Si at 2.0 Å", "CoAl ends, before relaxing and in one cell of its face, in CoAl, CoAl at 2.0 Å"], "other_endings": [], "bonding": "shortest distance across 2.10 Å (Co–Si, the film's atom first); contacts within 1.17 times their covalent radii and 0.7 Å of both atoms' shortest: Co–Si 11.0 per nm² at 2.10–2.38 Å, Al–Si 7.7 per nm² at 2.51–2.61 Å, Al–Zr 8.8 per nm² at 2.81–3.14 Å", "structure": {"cell_A": [[5.523, 8.262, 0.0], [-5.523, 8.262, 0.0], [0.0, 0.0, 38.4]], "symbols": "Si Si Zr Zr Si Si Si Si Zr Zr Si Si Si Si Zr Zr Si Si Si Si Zr Zr Si Si Si Si Zr Zr Si Si Si Si Zr Zr Si Si Si Si Zr Zr Si Si Si Si Zr Zr Si Si Si Si Zr Zr Si Si Si Si Zr Zr Si Si Si Si Zr Zr Si Si Si Si Zr Zr Si Si Co Al Co Al Co Al Co Al Co Al Co Al Co Al Co Al Co Al Co Al Co Al Co Al Co Al Co Al Co Al Co Al Co Al Co Al Co Al Co Al Co Al Co Al Co Al Co Al Co Al Co Al Co Al Co Al Co Al Co Al Co Al Co Al Co Al Co Al Co Al Co Al Co Al Co Al Co Al Co Al Co Al Co Al Co Al Co Al Co Al Co Al Co Al Co Al", "substrate_atoms": 72, "positions_from_the_learned_potential_A": [[0.0, 13.19, 7.31], [0.0, 9.34, 7.78], [-3.68, 6.7, 8.39], [1.84, 11.4, 8.55], [1.84, 8.65, 9.25], [0.0, 13.38, 9.63], [-0.0, 11.18, 10.56], [-3.68, 7.77, 10.99], [1.84, 13.32, 11.65], [1.84, 9.7, 11.91], [0.0, 15.24, 12.58], [0.0, 11.8, 12.93], [-0.0, 9.6, 13.88], [-3.68, 6.16, 14.23], [1.84, 11.7, 14.91], [-0.0, 16.35, 15.18], [0.0, 13.65, 15.88], [-0.0, 10.2, 16.19], [-3.62, 7.94, 17.15], [1.87, 12.83, 17.52], [1.76, 10.11, 18.18], [0.0, 14.77, 18.5], [0.0, 12.15, 19.07], [-0.0, 8.36, 19.42], [1.84, 4.93, 7.31], [-3.68, 9.34, 7.78], [3.68, 6.7, 8.39], [-1.84, 11.4, 8.55], [-1.84, 8.65, 9.25], [1.84, 5.12, 9.63], [1.84, 2.92, 10.56], [3.68, 7.77, 10.99], [-1.84, 13.32, 11.65], [-1.84, 9.7, 11.91], [1.84, 6.97, 12.58], [1.84, 3.53, 12.93], [-3.68, 9.6, 13.88], [3.68, 6.16, 14.23], [-1.84, 11.7, 14.91], [1.83, 8.08, 15.16], [1.84, 5.35, 15.83], [-3.67, 10.17, 16.23], [3.62, 7.94, 17.15], [-1.87, 12.83, 17.52], [-1.76, 10.11, 18.18], [1.74, 6.38, 18.42], [1.79, 3.69, 19.03], [-3.38, 8.34, 19.42], [-1.84, 4.93, 7.31], [3.68, 9.34, 7.78], [0.0, 6.7, 8.39], [-0.0, 3.14, 8.55], [0.0, 0.39, 9.25], [-1.84, 5.12, 9.63], [-1.84, 2.92, 10.56], [0.0, 7.77, 10.99], [0.0, 5.05, 11.65], [-0.0, 1.44, 11.91], [-1.84, 6.97, 12.58], [-1.84, 3.53, 12.93], [3.68, 9.6, 13.88], [-0.0, 6.16, 14.23], [-0.0, 3.41, 14.89], [-1.84, 8.08, 15.16], [-1.83, 5.35, 15.83], [3.66, 10.17, 16.23], [-0.0, 7.99, 17.12], [-0.0, 4.43, 17.47], [-0.0, 1.61, 18.18], [-1.74, 6.38, 18.42], [-1.79, 3.69, 19.03], [3.38, 8.34, 19.42], [-1.39, 2.34, 30.94], [2.75, 8.53, 31.09], [4.13, 8.53, 29.0], [2.75, 10.59, 29.04], [-1.39, 2.33, 27.04], [2.75, 8.53, 27.05], [4.12, 8.54, 25.11], [2.74, 10.6, 25.05], [-1.38, 2.36, 23.08], [2.76, 8.53, 23.09], [4.29, 8.56, 21.29], [2.82, 10.59, 21.05], [-1.39, 6.47, 30.94], [-2.77, 4.4, 31.09], [-1.39, 4.4, 29.0], [-2.77, 6.46, 29.04], [-1.39, 6.46, 27.04], [-2.77, 4.4, 27.05], [-1.39, 4.4, 25.05], [-2.75, 6.46, 25.07], [-1.4, 6.48, 23.05], [-2.79, 4.39, 23.05], [-1.45, 4.48, 21.09], [-2.88, 6.42, 21.11], [1.37, 6.47, 30.94], [-0.01, 4.4, 31.09], [1.37, 4.4, 29.0], [-0.01, 6.46, 29.04], [1.37, 6.46, 27.04], [-0.01, 4.4, 27.05], [1.37, 4.4, 25.05], [-0.01, 6.47, 25.04], [1.38, 6.47, 23.06], [-0.01, 4.42, 23.05], [1.44, 4.48, 21.09], [-0.01, 6.41, 21.02], [1.37, 10.6, 30.94], [-0.01, 8.53, 31.09], [1.37, 8.53, 29.0], [-0.01, 10.59, 29.04], [1.37, 10.6, 27.04], [-0.01, 8.53, 27.05], [1.36, 8.53, 25.04], [-0.01, 10.59, 25.03], [1.37, 10.56, 23.02], [-0.01, 8.5, 22.97], [1.61, 8.51, 20.91], [-0.01, 10.47, 21.0], [-4.15, 6.47, 30.94], [-0.01, 12.66, 31.09], [1.37, 12.66, 29.0], [-0.01, 14.73, 29.04], [-4.15, 6.46, 27.04], [-0.01, 12.66, 27.05], [1.37, 12.65, 25.05], [-0.01, 14.71, 25.1], [-4.15, 6.45, 23.16], [-0.01, 12.62, 23.02], [1.31, 12.61, 20.97], [-0.01, 14.7, 21.29], [1.37, 2.34, 30.94], [-0.01, 0.27, 31.09], [-4.15, 8.53, 29.0], [-0.01, 2.33, 29.04], [1.37, 2.33, 27.04], [-0.01, 0.27, 27.05], [-4.13, 8.54, 25.11], [-0.01, 2.35, 25.07], [1.37, 2.35, 23.08], [-0.01, 0.28, 23.25], [-4.3, 8.56, 21.29], [-0.01, 2.47, 21.04], [-1.39, 10.6, 30.94], [-2.77, 8.53, 31.09], [-1.39, 8.53, 29.0], [-2.77, 10.59, 29.04], [-1.39, 10.6, 27.04], [-2.77, 8.53, 27.05], [-1.38, 8.53, 25.04], [-2.76, 10.6, 25.05], [-1.38, 10.56, 23.02], [-2.77, 8.53, 23.09], [-1.62, 8.5, 20.91], [-2.83, 10.59, 21.05], [4.13, 6.47, 30.94], [2.75, 4.4, 31.09], [-1.39, 12.66, 29.0], [2.75, 6.46, 29.04], [4.13, 6.46, 27.04], [2.75, 4.4, 27.05], [-1.39, 12.65, 25.05], [2.74, 6.46, 25.07], [4.13, 6.46, 23.16], [2.78, 4.38, 23.05], [-1.33, 12.6, 20.96], [2.86, 6.42, 21.12]], "relaxed_positions_A": [[0.0, 13.19, 7.31], [0.0, 9.34, 7.78], [-3.68, 6.7, 8.39], [1.84, 11.4, 8.55], [1.84, 8.65, 9.25], [0.0, 13.38, 9.63], [-0.0, 11.18, 10.56], [-3.68, 7.77, 10.99], [1.84, 13.32, 11.65], [1.84, 9.7, 11.91], [0.0, 15.24, 12.58], [0.0, 11.8, 12.93], [0.0, 9.6, 13.88], [-3.68, 6.16, 14.23], [1.84, 11.7, 14.9], [-0.0, 16.35, 15.21], [-0.0, 13.64, 15.88], [-0.0, 10.19, 16.19], [-3.63, 7.96, 17.19], [1.86, 12.82, 17.56], [1.78, 10.08, 18.17], [0.0, 14.75, 18.52], [-0.0, 12.11, 19.12], [-0.0, 8.38, 19.47], [1.84, 4.93, 7.31], [-3.68, 9.34, 7.78], [3.68, 6.7, 8.39], [-1.84, 11.4, 8.55], [-1.84, 8.65, 9.25], [1.84, 5.12, 9.63], [1.84, 2.92, 10.56], [3.68, 7.77, 10.99], [-1.84, 13.32, 11.65], [-1.84, 9.7, 11.91], [1.84, 6.97, 12.58], [1.84, 3.53, 12.93], [-3.68, 9.6, 13.88], [3.68, 6.16, 14.23], [-1.84, 11.7, 14.9], [1.84, 8.08, 15.17], [1.83, 5.35, 15.83], [-3.67, 10.17, 16.22], [3.63, 7.96, 17.19], [-1.86, 12.82, 17.56], [-1.78, 10.08, 18.17], [1.74, 6.41, 18.43], [1.81, 3.7, 19.06], [-3.42, 8.35, 19.45], [-1.84, 4.93, 7.31], [3.68, 9.34, 7.78], [0.0, 6.7, 8.39], [-0.0, 3.14, 8.55], [0.0, 0.39, 9.25], [-1.84, 5.12, 9.63], [-1.84, 2.92, 10.56], [0.0, 7.77, 10.99], [0.0, 5.05, 11.65], [-0.0, 1.44, 11.91], [-1.84, 6.97, 12.58], [-1.84, 3.53, 12.93], [3.68, 9.6, 13.88], [0.0, 6.16, 14.23], [-0.0, 3.41, 14.89], [-1.84, 8.08, 15.17], [-1.83, 5.35, 15.84], [3.67, 10.17, 16.22], [-0.0, 8.0, 17.15], [-0.0, 4.42, 17.52], [-0.0, 1.64, 18.18], [-1.74, 6.41, 18.43], [-1.81, 3.7, 19.06], [3.41, 8.35, 19.46], [-1.39, 2.33, 31.0], [2.76, 8.53, 31.15], [4.14, 8.53, 29.06], [2.76, 10.59, 29.1], [-1.39, 2.33, 27.1], [2.76, 8.53, 27.11], [4.11, 8.53, 25.15], [2.75, 10.6, 25.1], [-1.38, 2.36, 23.13], [2.77, 8.52, 23.12], [4.32, 8.59, 21.33], [2.81, 10.6, 21.09], [-1.39, 6.46, 31.0], [-2.77, 4.4, 31.15], [-1.39, 4.39, 29.06], [-2.77, 6.46, 29.1], [-1.39, 6.46, 27.1], [-2.77, 4.39, 27.11], [-1.39, 4.4, 25.1], [-2.75, 6.46, 25.12], [-1.4, 6.48, 23.09], [-2.79, 4.38, 23.09], [-1.46, 4.48, 21.13], [-2.89, 6.42, 21.14], [1.38, 6.46, 31.0], [-0.01, 4.4, 31.15], [1.37, 4.39, 29.06], [-0.01, 6.46, 29.1], [1.38, 6.46, 27.1], [-0.01, 4.39, 27.11], [1.37, 4.4, 25.1], [-0.01, 6.47, 25.09], [1.38, 6.48, 23.09], [-0.01, 4.43, 23.08], [1.45, 4.48, 21.13], [-0.0, 6.41, 21.03], [1.38, 10.59, 31.0], [-0.01, 8.53, 31.15], [1.37, 8.53, 29.06], [-0.01, 10.59, 29.1], [1.38, 10.59, 27.1], [-0.01, 8.53, 27.11], [1.36, 8.53, 25.08], [-0.01, 10.58, 25.09], [1.37, 10.56, 23.07], [-0.01, 8.49, 22.99], [1.66, 8.51, 20.94], [-0.0, 10.46, 21.04], [-4.15, 6.46, 31.0], [-0.01, 12.66, 31.15], [1.37, 12.66, 29.06], [-0.01, 14.72, 29.1], [-4.15, 6.46, 27.1], [-0.01, 12.66, 27.11], [1.37, 12.65, 25.1], [-0.01, 14.71, 25.15], [-4.15, 6.45, 23.2], [-0.01, 12.61, 23.08], [1.3, 12.61, 21.04], [-0.01, 14.68, 21.33], [1.38, 2.33, 31.0], [-0.01, 0.27, 31.15], [-4.15, 8.53, 29.06], [-0.01, 2.33, 29.1], [1.38, 2.33, 27.1], [-0.01, 0.26, 27.11], [-4.13, 8.53, 25.15], [-0.01, 2.35, 25.12], [1.37, 2.36, 23.13], [-0.0, 0.27, 23.31], [-4.33, 8.59, 21.33], [-0.01, 2.5, 21.08], [-1.39, 10.59, 31.0], [-2.77, 8.53, 31.15], [-1.39, 8.53, 29.06], [-2.77, 10.59, 29.1], [-1.39, 10.59, 27.1], [-2.77, 8.53, 27.11], [-1.38, 8.53, 25.08], [-2.76, 10.6, 25.1], [-1.38, 10.56, 23.07], [-2.78, 8.52, 23.12], [-1.67, 8.51, 20.94], [-2.82, 10.6, 21.09], [4.14, 6.46, 31.0], [2.76, 4.4, 31.15], [-1.39, 12.66, 29.06], [2.76, 6.46, 29.1], [4.14, 6.46, 27.1], [2.76, 4.39, 27.11], [-1.38, 12.65, 25.1], [2.74, 6.46, 25.12], [4.14, 6.45, 23.21], [2.78, 4.38, 23.09], [-1.31, 12.61, 21.04], [2.88, 6.42, 21.14]], "largest_force_eV_per_A": 0.027}, "run_times": ["structure search with the learned potential PET-MAD and D3 (168 atoms): 140 s on 16 vCPUs (AMD EPYC).", "r²SCAN+rVV10 relaxation of a slab in our DFT code, 3 runs (72 to 168 atoms): 53 to 309 s each on 16 vCPUs (AMD EPYC, Intel Xeon).", "r²SCAN+rVV10 single point of a slab in our DFT code, 3 runs (72 to 168 atoms): 48 to 431 s each on 16 vCPUs (AMD EPYC, Intel Xeon)."]}